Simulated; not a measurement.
{"formula": "Na2BeSiSe4", "space_group": "I-4", "property": "relaxed structure and formation energy", "method": {"name": "r²SCAN", "program": "dft", "known_error": "On compounds other than oxides and halides in our tests, it missed measured formation enthalpies by 0.06 eV per atom and volumes by 1.6% on average. Its competing phases and elements may have used any of our builds. Put on one zero, their energies agreed within 0.13 meV per atom in nine of ten, but about one magnetic run in fifty ended in another state."}, "notes": ["A learned potential took the relaxation's first steps, and DFT finished it. No distortion of lower symmetry was looked for, except any that an order of spins or orbitals brings, so the crystal may be unstable against one.", "The hull is built from a list of measured and predicted phases of these elements, in the same method. Most of those were relaxed by a learned potential and then loosely by DFT, which in a few left the potential's cell as it was.", "A label such as Na1 counts that element's sites, in the structure's order.", "The formation energy is relative to bcc Na, hcp Be, diamond Si and trigonal Se.", "Our list of phases has no other structure of this formula, so none was compared.", "The gap in r²SCAN is typically 20 to 30% too narrow, by our tests."], "structure": {"cell": {"a": 6.499, "c": 8.896}, "sites": [["Na", "2a", 0, 0, 0], ["Na", "2c", 0, 0.5, 0.25], ["Be", "2b", 0, 0, 0.5], ["Si", "2d", 0, 0.5, 0.75], ["Se", "8g", 0.1713, 0.253, 0.6171]], "relaxed_in": "r²SCAN", "before_relaxation": {"source": "a calculated one from the Alexandria database", "space_group": "I-4", "cell": {"a": 6.54, "c": 9}, "sites": [["Na", "2a", 0, 0, 0], ["Na", "2c", 0, 0.5, 0.25], ["Be", "2b", 0, 0, 0.5], ["Si", "2d", 0, 0.5, 0.75], ["Se", "8g", 0.1707, 0.2516, 0.6168]]}}, "values": {"formation_energy_eV_per_atom": -0.973, "energy_above_hull_meV_per_atom": 26, "cohesive_energy_eV_per_atom": 3.56, "band_gap_eV": 3.35, "gap_is_direct": true, "least_direct_gap_eV": 3.35, "density_g_per_cm3": 3.53, "volume_Å3_per_atom": 23.48, "magnetic_order": "none", "dimensions_of_bonding": 3, "is_polar": false, "nearest_neighbours_Å": {"Be–Se": 2.24, "Si–Se": 2.28, "Na–Se": 2.87}, "neighbours": {"Na1": "4 Se at 2.87 Å [NaSe₄, with angles of 98 and 137°]", "Na2": "4 Se at 2.94 Å [NaSe₄, with angles of 99 and 133°]", "Be": "4 Se at 2.24 Å [BeSe₄ tetrahedron, angles 102 to 125°]", "Si": "4 Se at 2.28 Å [SiSe₄ tetrahedron, angles 106 to 118°]", "Se": "1 Be at 2.24 Å, 1 Si at 2.28 Å and 2 Na at 2.87 and 2.94 Å"}, "shortest_distances_of_other_pairs_Å": {"Na–Na": 3.94, "Na–Be": 3.94, "Na–Si": 3.94, "Be–Si": 3.94}, "lowest_mixture_of_other_formulas": [{"formula": "Na2SiSe3", "space_group": "P2_1/c", "share_of_atoms": 0.75, "formation_energy_eV_per_atom": -1.019, "structure_is_by_analogy": true}, {"formula": "BeSe", "space_group": "F-43m", "share_of_atoms": 0.25, "formation_energy_eV_per_atom": -0.939, "structure_is_from": "the Materials Project"}], "energy_above_that_mixture_meV_per_atom": 26}, "notes_on_the_results": {"notes": ["Through its 4 Se, each Na shares corners with 4 Na (Na–Se–Na 85°), 4 Be and 4 Si. Through its 4 Se, Be shares corners with 8 Na and 4 Si. Through its 4 Se, Si shares corners with 8 Na and 4 Be.", "No moments survive from a start with parallel spins.", "The band gap is direct, at Γ."]}, "run_times": {"relaxation_and_ground_state": ["The learned potential PET-MAD, first guess at the structure, which DFT may not use (8 atoms): 10 s on 4 vCPUs (AMD EPYC).", "r²SCAN single point, 2 runs (8 atoms): 21 s (4×4×4 k-mesh, spin-polarised) and 23 s (192 k-points) on 4 vCPUs (Intel Xeon).", "r²SCAN relaxation (8 atoms, 4×4×4 k-mesh, 5 steps): 22 s on 4 vCPUs (Intel Xeon).", "r²SCAN single point with band energies, 2 runs (8 atoms, 4×4×4 k-mesh): 13 s (bands at 3 k-points) and 16 s (bands at 75 k-points) on 4 vCPUs (Intel Xeon).", "Together these used 7.0 vCPU-minutes."]}}